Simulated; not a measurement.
{"formula": "La2Pd2GeBi", "space_group": "P-6m2", "property": "electric field gradients and quadrupole couplings", "method": {"name": "r²SCAN", "program": "our DFT code", "known_error": "In our tests on 74 crystals, 83 quadrupole couplings of various elements lay typically 10% from the measured ones, and within 25% four times in five, though small ones can be far off."}, "notes": ["The gradients are for atoms at rest. Vzz is the tensor's principal value of largest size. A coupling is the size of eQVzz/h, for the isotope's tabulated quadrupole moment Q (Stone, IAEA, INDC(NDS)-0833, 2021, and for Bi arXiv:2503.19488). A site's number counts its element's sites in the structure's order. The gradients are calculated with harder PAW data than usual, which can change the gradients at elements other than Bi by about a tenth.", "Spin–orbit coupling is left out, which can move the gradients at and beside Bi. In our tests it moved some heavy elements' by next to nothing, and Bi's in Bi₂Se₃ by over half."], "caution": "Some of these results are doubtful; see the notes after them.", "structure": {"cell": {"a": 4.541, "c": 8.47}, "sites": [["La", "2g", 0, 0, 0.2688], ["Pd", "1c", "1/3", "2/3", 0], ["Pd", "1f", "2/3", "1/3", 0.5], ["Ge", "1d", "1/3", "2/3", 0.5], ["Bi", "1e", "2/3", "1/3", 0]], "relaxed_in": "r²SCAN", "starting_structure": "a calculated one from the Open Quantum Materials Database"}, "values": {"sites": {"La": {"Vzz_1e21_V_per_m2": -0.95, "asymmetry": 0.0, "isotope": "139La", "quadrupole_coupling_size_MHz": 4.72, "highest_NQR_line_MHz": 1.01}, "Pd1": {"Vzz_1e21_V_per_m2": 7.01, "asymmetry": 0.0, "isotope": "105Pd", "quadrupole_coupling_size_MHz": 112, "highest_NQR_line_MHz": 33.6}, "Pd2": {"Vzz_1e21_V_per_m2": 11.7, "asymmetry": 0.0, "isotope": "105Pd", "quadrupole_coupling_size_MHz": 187, "highest_NQR_line_MHz": 56.0}, "Ge": {"Vzz_1e21_V_per_m2": -3.61, "asymmetry": 0.0, "isotope": "73Ge", "quadrupole_coupling_size_MHz": 17.1, "highest_NQR_line_MHz": 2.85}, "Bi": {"Vzz_1e21_V_per_m2": -22.7, "asymmetry": 0.0, "Vzz_axis": "along c", "isotope": "209Bi", "quadrupole_coupling_size_MHz": 231, "highest_NQR_line_MHz": 38.6}}}, "ground_state": {"method": "r²SCAN", "program": "our DFT code", "energy_above_hull_meV_per_atom": 81, "magnetic_order": "none"}, "notes_on_the_results": {"notes": ["By Löwdin's projections, Bi's p orbital along the axis of Vzz holds 1.35 electrons, and the two across it 1.20 each on average. These counts move charge from anions to cations, so they compare only between sites with like neighbours, and to about 0.03 electron. In our tests an imbalance of under 0.2 electron followed the gradient poorly.", "The gradient at Pd1 and Pd2 is what is left of large parts that cancel. In our repeats of gradients over 0.3 × 10²¹ V/m² that passed our other checks, our DFT code's and VASP's sizes differed by over a quarter at 3 of 36 sites of Pd and 12 of 55 of Pt.", "At La, Pd1, Pd2 and Ge, a coarser mesh of k-points may change the gradient by up to a quarter, or by 0.04 × 10²¹ V/m² where it is small."]}, "run_times": {"this_property": ["Our DFT code, r²SCAN single point with electric field gradients (6 atoms, 3,240 k-points, 800 eV cutoff): 64 s on 16 vCPUs (AMD EPYC).", "Our DFT code, r²SCAN single point with electric field gradients (6 atoms, 1,568 k-points, 800 eV cutoff): 2.9 min on 4 vCPUs (Intel Xeon).", "Our DFT code, r²SCAN single point (6 atoms, 726 k-points): 31 s on 4 vCPUs (Intel Xeon).", "Together these used 31 vCPU-minutes."]}}